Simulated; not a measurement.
{"formula": "YHf3N4", "space_group": "P6_3/mmc", "property": "phonon spectrum", "method": {"name": "harmonic phonons by finite displacements in r²SCAN", "program": "The DFT code for the forces and phonopy 4.13 for the interpolation, with our own scripts for the force constants and sums", "known_error": "In our tests on crystals that r²SCAN makes metals without moments, the entropy at 298 K was typically 2% from the measured one and at worst 13% too low (13 crystals), the highest optical frequency at Γ, without any longitudinal shift, typically 4% and at worst 14% (14), and the zone's boundary wasn't tested."}, "notes": ["The force constants are from frozen waves at 8 distinct wavevectors, on a superlattice that is at least 12 Å across.", "The k-mesh stands for a supercell 43 Å across, and not the 48 or more that we aim at in a metal, to keep within our limits on one calculation's memory and time.", "The electrons are smeared by 0.15 eV, which weakens any anomaly that comes from the Fermi surface.", "The sums over the modes are given whether or not the crystal survives to each temperature, and leave out anharmonicity, thermal expansion and the electrons' part.", "The k-points can move a metal's low modes far: in our tests a denser mesh raised one by half in one metal, and made a large imaginary one real in another.", "An instability that the Fermi surface causes between the calculated wavevectors could be missed, as could a weak one to a uniform strain.", "The Debye temperature is that of a Debye spectrum with the same mean frequency, and can lie far from the usual one, which rests on the sound waves.", "The dispersion's lines are in the reciprocal axes of the conventional cell, and run from Γ up to the wave that doubles the primitive cell. A point with * is interpolated, which is least sure for the lowest branches, and can make a real mode imaginary.", "The values leave out spin–orbit coupling."], "structure": {"cell": {"a": 3.242, "c": 21.489}, "sites": [["Y", "2c", "1/3", "2/3", 0.25], ["Hf", "2a", 0, 0, 0], ["Hf", "4f", "1/3", "2/3", 0.6217], ["N", "4e", 0, 0, 0.1772], ["N", "4f", "1/3", "2/3", 0.0603]], "relaxed_in": "r²SCAN", "starting_structure": "a calculated one from the Alexandria database"}, "values": {"has_imaginary_modes": false, "highest_frequency_cm-1": 538, "optical_frequencies_at_gamma_cm-1": [50, 50, 62, 62, 84, 86, 86, 97, 99, 99, 107, 107, 145, 145, 145, 145, 147, 152, 160, 198, 204, 445, 459, 460, 460, 461, 461, 469, 470, 470, 472, 472, 479, 493, 493, 495, 495, 505, 505, 506, 506, 516, 516, 521, 529], "frequencies_at_zone_boundary_cm-1": {"A": [29, 29, 29, 29, 47, 47, 77, 77, 77, 77, 104, 104, 104, 104, 126, 126, 145, 145, 145, 145, 159, 159, 204, 204, 448, 448, 461, 461, 461, 461, 471, 471, 471, 471, 478, 478, 495, 495, 495, 495, 505, 505, 505, 505, 515, 515, 527, 527], "M": [115, 116, 116, 118, 124, 126, 132, 133, 134, 134, 143, 143, 151, 151, 165, 174, 178, 183, 187, 187, 206, 210, 265, 266, 445, 450, 463, 465, 470, 470, 483, 483, 489, 491, 492, 493, 495, 498, 500, 502, 503, 504, 508, 510, 519, 520, 532, 533], "L": [116, 116, 116, 116, 124, 124, 132, 132, 132, 132, 143, 143, 151, 151, 169, 169, 181, 181, 186, 186, 208, 208, 265, 265, 446, 446, 464, 464, 469, 469, 482, 482, 490, 490, 493, 493, 494, 494, 500, 500, 503, 503, 508, 508, 519, 519, 532, 532]}, "dispersion_cm-1": {"(ζ, 0, 0)": {"ζ = 0": [0, 0, 0, 50, 50, 62, 62, 84, 86, 86, 97, 99, 99, 107, 107, 145, 145, 145, 145, 147, 152, 160, 198, 204, 445, 459, 460, 460, 461, 461, 469, 470, 470, 472, 472, 479, 493, 493, 495, 495, 505, 505, 506, 506, 516, 516, 521, 529], "ζ = 1/4": [93, 94, 97, 102, 103, 109, 110, 116, 117, 118, 125, 126, 136, 139, 142, 145, 154, 154, 166, 166, 198, 208, 210, 210, 446, 448, 451, 455, 458, 459, 460, 467, 468, 472, 473, 475, 477, 483, 495, 498, 501, 502, 502, 507, 514, 522, 526, 530], "ζ = 1/2": [115, 116, 116, 118, 124, 126, 132, 133, 134, 134, 143, 143, 151, 151, 165, 174, 178, 183, 187, 187, 206, 210, 265, 266, 445, 450, 463, 465, 470, 470, 483, 483, 489, 491, 492, 493, 495, 498, 500, 502, 503, 504, 508, 510, 519, 520, 532, 533]}, "(ζ, ζ, 0)": {"ζ = 0": [0, 0, 0, 50, 50, 62, 62, 84, 86, 86, 97, 99, 99, 107, 107, 145, 145, 145, 145, 147, 152, 160, 198, 204, 445, 459, 460, 460, 461, 461, 469, 470, 470, 472, 472, 479, 493, 493, 495, 495, 505, 505, 506, 506, 516, 516, 521, 529], "ζ = 1/3*": [116, 116, 120, 120, 130, 130, 138, 138, 142, 142, 147, 147, 152, 152, 160, 165, 173, 178, 204, 204, 218, 218, 255, 256, 450, 451, 451, 453, 453, 455, 455, 455, 470, 481, 495, 495, 498, 498, 502, 510, 510, 510, 510, 514, 526, 526, 534, 534], "ζ = 1/2": [115, 116, 116, 118, 124, 126, 132, 133, 134, 134, 143, 143, 151, 151, 165, 174, 178, 183, 187, 187, 206, 210, 265, 266, 445, 450, 463, 465, 470, 470, 483, 483, 489, 491, 492, 493, 495, 498, 500, 502, 503, 504, 508, 510, 519, 520, 532, 533]}, "(0, 0, ζ)": {"ζ = 0": [0, 0, 0, 50, 50, 62, 62, 84, 86, 86, 97, 99, 99, 107, 107, 145, 145, 145, 145, 147, 152, 160, 198, 204, 445, 459, 460, 460, 461, 461, 469, 470, 470, 472, 472, 479, 493, 493, 495, 495, 505, 505, 506, 506, 516, 516, 521, 529], "ζ = 1/4*": [15, 15, 24, 42, 42, 68, 68, 69, 83, 83, 101, 101, 106, 106, 111, 139, 145, 145, 145, 145, 157, 160, 200, 204, 446, 454, 460, 460, 461, 461, 471, 471, 471, 471, 473, 479, 494, 494, 496, 496, 505, 505, 506, 506, 516, 516, 524, 529], "ζ = 1/2": [29, 29, 29, 29, 47, 47, 77, 77, 77, 77, 104, 104, 104, 104, 126, 126, 145, 145, 145, 145, 159, 159, 204, 204, 448, 448, 461, 461, 461, 461, 471, 471, 471, 471, 478, 478, 495, 495, 495, 495, 505, 505, 505, 505, 515, 515, 527, 527]}}, "density_of_states": {"bin_width_cm-1": 40, "percent_of_modes": [0, 1, 12, 20, 9, 6, 2, 0, 0, 0, 0, 22, 22, 6]}, "mean_frequency_cm-1": 317, "mean_frequency_by_element_cm-1": {"Y": 202, "Hf": 137, "N": 482}, "debye_temperature_of_the_mean_frequency_K": 609, "widest_gap_cm-1": 178, "branch_groups": [{"branches": 24, "range_cm-1": [0, 266], "kinetic_energy_percent": {"Hf": 74, "Y": 25}}, {"branches": 24, "range_cm-1": [444, 538], "kinetic_energy_percent": {"N": 99}}], "zero_point_energy_meV_per_atom": 59.0, "vibrational_free_energy_meV_per_atom": {"50 K": 59, "100 K": 57, "200 K": 46, "298 K": 28, "600 K": -67, "1000 K": -248}, "vibrational_entropy_J_per_K_mol_atoms": {"50 K": 1.4, "100 K": 5.9, "200 K": 14.6, "298 K": 21.8, "600 K": 37.2, "1000 K": 49.5}, "isochoric_heat_capacity_J_per_K_mol_atoms": {"50 K": 3.8, "100 K": 9.2, "200 K": 16.2, "298 K": 19.9, "600 K": 23.5, "1000 K": 24.4}, "isochoric_specific_heat_at_298_K_J_per_g_K": 0.235, "mean_on_site_force_constant_N_per_m": {"Y": 227, "Hf": 221, "N": 194}, "rms_displacement_along_one_axis_at_298_K_Å": {"Y": 0.052, "Hf": 0.054, "N": 0.061}, "rms_displacement_along_one_axis_at_0_K_Å": {"Y": 0.032, "Hf": 0.027, "N": 0.051}, "rms_displacement_by_axis_at_298_K_Å": {"Y": {"c": 0.054, "perpendicular to c": 0.051}, "Hf": {"c": 0.053, "perpendicular to c": 0.054}, "N": {"c": 0.061, "perpendicular to c": 0.062}}}, "ground_state": {"method": "r²SCAN", "program": "dft", "energy_above_hull_meV_per_atom": 39, "magnetic_order": "none"}, "notes_on_the_results": {"notes": ["The zone's boundary is listed only where a wave doubles the cell. The softest mode there has 81% of its kinetic energy on Hf and 11% on Y, and moves the atoms mostly perpendicular to c."]}, "run_times": {"this_property": ["r²SCAN single point (16 atoms, 384 k-points): 43 s on 4 vCPUs (Intel Xeon).", "r²SCAN single point, 61 runs: from 46 s (16 atoms, 384 k-points) to 9.8 min (64 atoms, 96 k-points) on 16 vCPUs, summing to 4.3 h.", "phonopy, phonon spectrum and thermal properties from given force constants (16 atoms): 3 s on 4 vCPUs (Intel Xeon).", "phonopy, phonon density of states from given force constants (16 atoms): 2 s on 4 vCPUs (Intel Xeon).", "phonopy, phonon dispersion from given force constants (16 atoms): 1 s on 4 vCPUs (Intel Xeon).", "Together these used 69 vCPU-hours."]}}